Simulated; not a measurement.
{"formula": "Sc2Co2Sn", "space_group": "Cmmm", "property": "relaxed structure and formation energy", "method": {"name": "r²SCAN", "program": "dft", "known_error": "On magnetic metals in our tests, it missed measured formation enthalpies by 0.08 eV per atom and volumes by 2% on average. Its competing phases and elements may have used any of our builds. Put on one zero, their energies agreed within 0.13 meV per atom in nine of ten, but about one magnetic run in fifty ended in another state."}, "notes": ["A learned potential took the relaxation's first steps, and DFT finished it. No distortion of lower symmetry was looked for, except any that an order of spins or orbitals brings, so the crystal may be unstable against one.", "The values with spin–orbit coupling rest on a further run, with no atom moved and the spins started along c. All the others leave it out.", "The hull is built from a list of measured and predicted phases of these elements, in the same method. Most of those were relaxed by a learned potential and then loosely by DFT, which in a few left the potential's cell as it was.", "In our tests the cohesive energies of 22 transition metals missed by 0.4 eV per atom on average, and a compound carries its elements' errors in proportion.", "The states at the Fermi level are averaged over about 0.1 eV.", "The formation energy is relative to hcp Sc (ferromagnetic in r²SCAN, unlike the real metal; the moments lower that metal by about 40 meV per Sc atom), ferromagnetic fcc Co (lower in r²SCAN than its usual form) and grey Sn.", "r²SCAN puts the magnetic metals Cr, Fe and Co too low in energy beside many of their compounds, so one that has been made can seem unstable, most of all where that element is among its competing phases. In our tests, the formation energies of CoSb, Co₂P, Zr₂Co, HfCo₂, FeGe, FeSi and Cr₃Si lay about 0.1 to 0.2 eV per atom above measured ones, but those of Pt's alloys with Cr or Fe (CrPt₃, FePt, FePt₃ and Fe₃Pt) lay about as far below. r²SCAN puts grey tin, the reference for Sn, about 0.1 eV per atom too far below white tin, the metal (against the real difference in Mehl et al., arXiv:2010.07168). So a metal's formation energy can be about 0.1 eV too high for each Sn atom, as our fit to measured intermetallics also finds, with a wide scatter. That changes its energy above the hull only where elemental Sn is a competing phase.", "r²SCAN can give a metal moments that are too large, or that the real one lacks, and can choose the wrong order."], "caution": "Some of these results are doubtful; see the notes after them.", "structure": {"cell": {"a": 3.708, "b": 13.7, "c": 3.45}, "sites": [["Sc", "4i", 0, 0.1361, 0], ["Co", "4j", 0, 0.3015, 0.5], ["Sn", "2c", 0.5, 0, 0.5]], "relaxed_in": "r²SCAN", "before_relaxation": {"source": "a calculated one from the Alexandria database", "space_group": "Cmmm", "cell": {"a": 3.645, "b": 13.48, "c": 3.568}, "sites": [["Sc", "4i", 0, 0.1413, 0], ["Co", "4j", 0, 0.3024, 0.5], ["Sn", "2c", 0.5, 0, 0.5]]}}, "values": {"formation_energy_eV_per_atom": -0.394, "energy_above_hull_meV_per_atom": 62, "cohesive_energy_eV_per_atom": 4.55, "band_gap_eV": 0.0, "states_at_fermi_level_per_eV_per_atom": 0.42, "unenhanced_sommerfeld_coefficient_mJ_per_K2_per_mol_of_atoms": 1.0, "density_g_per_cm3": 6.19, "volume_Å3_per_atom": 17.53, "magnetic_order": "ferromagnetic", "kind_of_order_is_decided_in_this_method": false, "net_moment_μB_per_formula_unit": 1.82, "formation_energy_with_spin_orbit_eV_per_atom": -0.394, "band_gap_with_spin_orbit_eV": 0.0, "states_at_fermi_level_with_spin_orbit_per_eV_per_atom": 0.43, "dimensions_of_bonding": 3, "is_polar": false, "nearest_neighbours_Å": {"Co–Co": 2.33, "Sc–Co": 2.67, "Co–Sn": 2.72}, "neighbours": {"Sc": "6 Co (4 at 2.67 and 2 at 2.85 Å), 4 Sn at 3.15 Å and 2 Sc at 3.45 Å", "Co": "2 Co at 2.33 Å (105° apart), 6 Sc (4 at 2.67 and 2 at 2.85 Å) and 1 Sn at 2.72 Å", "Sn": "2 Co at 2.72 Å (180° apart), 8 Sc at 3.15 Å and 2 Sn at 3.45 Å"}, "lowest_mixture_of_other_formulas": [{"formula": "Sc5Sn3", "space_group": "P6_3/mcm", "share_of_atoms": 0.533, "formation_energy_eV_per_atom": -0.753, "structure_is_from": "the Materials Project"}, {"formula": "Co", "share_of_atoms": 0.267}, {"formula": "ScCo2", "space_group": "Fd-3m", "share_of_atoms": 0.2, "formation_energy_eV_per_atom": -0.275, "structure_is_from": "the Materials Project"}], "energy_above_that_mixture_meV_per_atom": 62}, "notes_on_the_results": {"notes": ["Another structure of this formula, one built by analogy with a form of Sc₂Ni₂Sn, in space group P4/mbm, lies 28 meV per atom above the crystal.", "The magnetic order is undecided, since the lowest states are too close to rank with confidence."]}, "run_times": {"relaxation_and_ground_state": ["The learned potential PET-OMat, first guess at the structure, which DFT may not use (5 atoms): 9 s on 4 vCPUs (AMD EPYC).", "r²SCAN single point, 12 runs: from 6 s (5 atoms, 384 k-points, light settings) to 35 s (10 atoms, 192 k-points, spin-polarised, light settings) on 4 vCPUs, summing to 4.0 min.", "r²SCAN single point, 7 runs (spin-polarised): from 7 s (10 atoms, 192 k-points, light settings) to 22 s (10 atoms, 540 k-points) on 16 vCPUs (AMD EPYC), summing to 89 s.", "r²SCAN relaxation, 3 runs (spin-polarised): from 11 s (5 atoms, 448 k-points, 6 steps) to 36 s (10 atoms, 540 k-points, 5 steps) on 16 vCPUs (AMD EPYC), summing to 67 s.", "r²SCAN relaxation, 2 runs (10 atoms, 240 k-points, spin-polarised, 10 steps): 2.1 to 2.2 min each on 16 vCPUs (AMD EPYC).", "r²SCAN single point with band energies (5 atoms, 1,080 k-points, bands at 418 k-points, spin-polarised): 16 s on 16 vCPUs (AMD EPYC).", "r²SCAN single point with density of states (5 atoms, 288 k-points, 2,304-point k-mesh for the density of states, spin-polarised): 13 s on 16 vCPUs (AMD EPYC).", "r²SCAN+SOC single point with density of states (5 atoms, 288 k-points, 2,304-point k-mesh for the density of states): 18 s on 16 vCPUs (AMD EPYC).", "Together these used 2.3 vCPU-hours."]}}